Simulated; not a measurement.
{"formula": "NbCoNi4", "space_group": "F-43m", "property": "orbital make-up of the electronic states", "method": {"name": "r²SCAN, with Löwdin's projections of the states", "program": "our DFT code", "known_error": "In our tests on 61 crystals, our DFT code and VASP agreed within 0.05 eV on a centre and 1 point on a share nine times in ten, but another choice of orbitals often changes a share by 10 to 60% of itself, and typically moves a centre by 0.1 eV, or by 0.3 for an early metal's d and 0.7 for a metal's p."}, "notes": ["Our DFT code projects the states on free atoms' orbitals, made orthogonal by Löwdin's method, and our own script averages over energy, so counts and shares are approximate.", "A shell's centre is the mean energy of the middle 80% of its filled states, over all its element's atoms, and its marks are the means around their 10% and 90% points. Its count includes its share of the bonds, so a formally empty shell has one too.", "Energies are from the Fermi level, and states are counted down to −12 eV, or −17 for Nb 4d. A shell may have gaps between its marks, so its centre is a mean and needn't be a level. Weight in a distant band can pull a mark far out, and the centre too.", "Densities of states are of both spins, and are converged to about 5%, except beside narrow peaks and in dips. Those at the Fermi level are averaged over about 0.1 eV, so beside a steep edge they take in its tail.", "The rest of the states lies in shells that aren't named, such as most elements' outer s, or in no orbital, as between the atoms. Most metals' empty p shells aren't projected on, so their neighbours' counts and shares take in part of that weight.", "The remaining notes are on the crystal's structure and ground state.", "r²SCAN puts the magnetic metals Cr, Fe and Co too low in energy beside many of their compounds, so one that has been made can seem unstable, most of all where that element is among its competing phases.", "r²SCAN can give a metal moments that are too large, or that the real one lacks, and can choose the wrong order."], "structure": {"cell": {"a": 6.559}, "sites": [["Nb", "4a", 0, 0, 0], ["Co", "4c", 0.25, 0.25, 0.25], ["Ni", "16e", 0.6242, 0.6242, 0.6242]], "relaxed_in": "r²SCAN", "starting_structure": "a calculated one from the Alexandria database"}, "values": {"filled_shells": {"Nb 4d": {"electrons_per_atom": 4.4, "centre_eV": -3.05, "lower_mark_eV": -5.3, "upper_mark_eV": -0.8}, "Co 3d": {"electrons_per_atom": 7.7, "centre_eV": -2.38, "lower_mark_eV": -4.2, "upper_mark_eV": -0.7}, "Ni 3d": {"electrons_per_atom": 8.8, "centre_eV": -2.35, "lower_mark_eV": -4.2, "upper_mark_eV": -0.7}}, "states_at_the_fermi_level_per_eV_per_atom": 0.42, "mean_states_per_eV_per_atom_in_ranges_from_the_fermi_level": {"−1.5 to 0 eV": 1.73, "−0.3 to 0 eV": 0.72, "0 to 0.3 eV": 0.56, "0 to 1.5 eV": 0.75}, "shares_at_the_fermi_level_percent": {"Ni 3d": 55, "Nb 4d": 19, "Co 3d": 11, "the rest": 14}, "states_at_the_fermi_level_per_eV_per_atom_of_its_element": {"Nb 4d": 0.48, "Co 3d": 0.28, "Ni 3d": 0.35}}, "ground_state": {"method": "r²SCAN", "program": "our DFT code", "energy_above_hull_meV_per_atom": 46, "magnetic_order": "ferromagnetic"}, "notes_on_the_results": {"notes": ["Within 1.5 eV of the Fermi level the density of states, per eV and atom and averaged over about 0.1 eV, is highest (2.88) at −1.20 eV. It stays above half of that from −2.03 to −0.53 eV, which reaches beyond those 1.5 eV. Within 1.5 eV of the Fermi level it is lowest (0.40) at +1.15 eV."]}, "run_times": {"this_property": ["Our DFT code, r²SCAN single point with density of states (6 atoms, 9×9×9 k-mesh, 17×17×17 k-mesh for the density of states, spin-polarised): 3.1 min on 4 vCPUs (Intel Xeon)."]}}